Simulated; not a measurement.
{"formula": "Ta2Co3Au2", "space_group": "R-3m", "property": "electric field gradients and quadrupole couplings", "method": {"name": "r²SCAN", "program": "dft", "known_error": "These runs use the DFT code's usual PAW data, as the ground state did."}, "notes": ["The gradients are for atoms at rest. Vzz is the tensor's principal value of largest size. A coupling is the size of eQVzz/h, for the isotope's tabulated quadrupole moment Q (Stone, IAEA, INDC(NDS)-0833, 2021). A site's number counts its element's sites in the structure's order.", "Spin–orbit coupling is left out, which can move the gradients at and beside Ta and Au. In our tests it moved some heavy elements' by next to nothing, and Bi's in Bi₂Se₃ by over half.", "The remaining notes are on the crystal's structure and ground state.", "r²SCAN puts the magnetic metals Cr, Fe and Co too low in energy beside many of their compounds, so one that has been made can seem unstable, most of all where that element is among its competing phases.", "r²SCAN can give a metal moments that are too large, or that the real one lacks, and can choose the wrong order."], "caution": "Some of these results are doubtful; see the notes after them.", "values": {"sites": {"Ta": {"Vzz_1e21_V_per_m2": 23.9, "asymmetry": 0.0, "isotope": "181Ta", "quadrupole_coupling_size_MHz": 1832, "highest_NQR_line_MHz": 393}, "Co1": {"Vzz_1e21_V_per_m2": -2.14, "asymmetry": 0.0, "isotope": "59Co", "quadrupole_coupling_size_MHz": 21.7, "highest_NQR_line_MHz": 4.65}, "Co2": {"Vzz_1e21_V_per_m2": 4.17, "asymmetry": 0.0, "isotope": "59Co", "quadrupole_coupling_size_MHz": 42.4, "highest_NQR_line_MHz": 9.08}, "Au": {"Vzz_1e21_V_per_m2": -8.37, "asymmetry": 0.0, "Vzz_axis": "along c (towards a neighbouring Co)", "isotope": "197Au", "quadrupole_coupling_size_MHz": 111, "highest_NQR_line_MHz": 55.3}}}, "structure": {"cell": {"a": 4.274, "c": 19.97}, "sites": [["Ta", "6c", 0, 0, 0.3844], ["Co", "3a", 0, 0, 0], ["Co", "6c", 0, 0, 0.2618], ["Au", "6c", 0, 0, 0.1303]], "relaxed_in": "r²SCAN", "starting_structure": "a calculated one from the Alexandria database"}, "ground_state": {"method": "r²SCAN", "program": "dft", "energy_above_hull_meV_per_atom": 63, "magnetic_order": "ferrimagnetic", "kind_of_order_is_decided_in_this_method": false}, "notes_on_the_results": {"notes": ["By Löwdin's projections in the DFT code, Au's d orbitals hold 9.62 electrons, and dxy + dx²−y² − (dxz + dyz)/2 − dz² is +0.04, with z along the axis of Vzz. These counts move charge from anions to cations, so they compare only between sites with like neighbours, and to about 0.03 electron. A positive imbalance makes Vzz more positive, but uneven p orbitals, which aren't counted, often outweigh it.", "The gradient at Au is less sure than the known error says. Those of linear gold(I) were 11 to 38% too small, and those of square-planar gold(III) up to 1.9 mm/s off, most of all where the measured one is near zero.", "At Ta, Co1 and Co2, a coarser mesh of k-points may change the gradient by up to a quarter, or by 0.04 × 10²¹ V/m² where it is small.", "The gradients are those of the magnetic state, whose order, uneven filling of the orbitals or slight distortion can give a site a gradient or an asymmetry that the structure's symmetry forbids. Where it makes a site's atoms differ, the largest is given. Vzz runs from −8.37 to −6.61 at Au, from +20.1 to +23.9 at Ta and from +3.83 to +4.17 at Co2. An NQR line leaves out the hyperfine field of that order, which would split it.", "The remaining notes are on the crystal's structure and ground state.", "The magnetic order is undecided, since most of the net moment is that of Co spins, alone or in chains or layers, on which the other spins' couplings largely cancel, and no order was obtained that differs only in that these alternate.", "In its magnetic order, a distortion shifts atoms by up to 0.02 Å, which is averaged out in the structure that is given."]}, "run_times": {"this_property": ["r²SCAN single point with electric field gradients (7 atoms, 4,000 k-points, spin-polarised): 1.9 min on 16 vCPUs (Intel Xeon).", "r²SCAN single point with electric field gradients on a coarser k-mesh as a check (7 atoms, 2,048 k-points, spin-polarised): 6.3 min on 4 vCPUs (Intel Xeon).", "r²SCAN single point (7 atoms, 864 k-points, spin-polarised): 2.6 min on 4 vCPUs (AMD EPYC).", "Together these used 67 vCPU-minutes."]}}